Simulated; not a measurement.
{"material": "amorphous Si₆₂Na₂₀Li₁₈ oxide", "nominal_atomic_percent": {"Li": 7.41, "Na": 8.23, "O": 58.85, "Si": 25.51}, "how_its_cells_were_made": "The learned potential PET-MAD-S 1.6 cooled 6 melts of about 102 atoms (starting temperature 3700 to 4500 K) at 100 to 120 K/ps, with its pressure corrected to DFT's, to 45% of their starting temperature, and then to 300 K in a few ps. VASP, in r²SCAN+rVV10 without spin, then relaxed each glass's atoms and volume at 0 K. Springs kept the hot anions from pairing. So fast a quench leaves more disorder than a real glass has, and the composition may really crystallise or unmix.", "cell": "Number 5 of 6. One cell's values scatter about the glass's.", "atoms_in_the_cell": {"Li": 8, "Na": 8, "O": 60, "Si": 26}, "structure": {"method": "A learned potential's quench, last relaxed in r²SCAN+rVV10 by our DFT code.", "cubic_cell_side_angstrom": 11.081, "positions_angstrom": {"Li": [[7.75, 8.22, 8.92], [4.89, 3.96, 7.58], [10.56, 3.5, 3.85], [5.72, 1.8, 8.86], [10.71, 7.65, 9.57], [8.23, 11.02, 8.65], [5.73, 10.31, 10.87], [10.95, 0.47, 10.38]], "Na": [[7.88, 2.57, 6.99], [0.91, 2.81, 0.86], [6.06, 5.63, 2.01], [8.69, 8.56, 0.7], [9.73, 1.24, 2.05], [9.72, 5.95, 7.36], [11.05, 4.11, 9.25], [0.52, 9.77, 4.36]], "O": [[1.95, 7.82, 6.61], [10.08, 10.71, 8.81], [5.78, 7.11, 8.76], [1.43, 9.18, 2.04], [9.88, 10.28, 3.09], [9.04, 2.53, 3.95], [6.64, 1.44, 4.15], [1.5, 5.24, 6.46], [8.25, 8.17, 3.05], [4.69, 3.47, 9.24], [3.39, 1.06, 7.47], [6.88, 3.55, 2.64], [7.32, 10.55, 2.47], [10.15, 1.13, 6.56], [7.84, 9.33, 7.54], [3.14, 2.32, 0.05], [9.16, 5.87, 0.9], [8.81, 7.53, 5.63], [5.65, 1.33, 1.75], [6.84, 6.08, 10.95], [0.63, 0.59, 1.14], [4.8, 4.97, 4.18], [7.77, 1.75, 9.07], [3.42, 6.17, 7.98], [9.95, 3.72, 7.22], [8.91, 6.81, 9.46], [7.07, 3.91, 5.17], [4.59, 8.01, 6.5], [10.12, 2.25, 10.48], [4.5, 7.14, 0.04], [3.31, 3.38, 6.19], [0.71, 2.98, 5.4], [1.17, 10.82, 7.24], [7.9, 9.89, 4.95], [3.24, 7.11, 4.43], [3.08, 4.87, 10.91], [8.5, 4.23, 9.92], [7.71, 2.35, 0.51], [6.66, 8.7, 10.6], [3.61, 5.96, 2.13], [0.06, 6.98, 2.24], [1.91, 7.15, 0.42], [2.26, 4.62, 4.05], [5.65, 5.58, 6.64], [5.29, 3.73, 0.7], [10.92, 4.26, 2.18], [4.9, 10.52, 3.42], [10.17, 9.6, 6.31], [2.26, 0.18, 3.22], [3.04, 9.66, 5.08], [9.28, 5.8, 3.57], [3.11, 10.8, 0.78], [4.8, 0.52, 10.01], [3.86, 1.18, 4.97], [1.03, 2.28, 7.9], [6.84, 6.41, 4.34], [5.58, 2.31, 6.86], [0.69, 6.44, 8.58], [2.06, 0.53, 9.63], [10.78, 8.55, 0.07]], "Si": [[10.61, 10.8, 7.33], [8.58, 2.57, 10.18], [4.15, 1.94, 6.36], [4.07, 3.58, 10.67], [5.92, 7.31, 10.39], [6.12, 0.42, 3.01], [3.21, 8.18, 5.65], [10.19, 5.65, 2.17], [4.85, 6.76, 7.5], [6.09, 5.19, 5.11], [10.9, 2.56, 6.77], [8.44, 9.8, 3.41], [3.37, 0.75, 10.63], [6.38, 2.72, 1.32], [3.42, 5.69, 3.7], [0.71, 8.02, 1.15], [1.84, 6.44, 7.51], [8.36, 6.98, 4.15], [1.97, 4.01, 5.54], [8.41, 5.73, 10.53], [3.51, 10.92, 4.17], [8.6, 9.11, 6.2], [1.93, 0.9, 8.07], [7.52, 2.83, 3.98], [1.76, 10.75, 1.72], [3.22, 6.29, 0.57]]}}, "density": {"method": "The volume that VASP's r²SCAN+rVV10 gave after the learned potential's quench.", "known_error": "It was 4% from the measured density (root mean square) in 45 oxide glasses and dense films.", "g_per_cm3": 2.35}, "thermal_conductivity": {"method": "Calculated by the harmonic theory of Allen and Feldman, in r²SCAN+rVV10 without spin, by our plane-wave PAW DFT code. That relaxed the cell's atoms again at its volume, to 0.003 eV/Å, and found its force constants by perturbation theory, at 500 eV and Γ. They were interpolated to 4×4×4 wavevectors, with the long-ranged forces of the Born charges. A mode's diffusivity sums its couplings to the others by the heat flux, and we gave that sum's delta function a Gaussian's standard deviation of 1.3 meV, which is four spacings of the lower half of the modes. The modes have Bose–Einstein statistics, and the structure is frozen at every temperature. Anharmonicity, the long free paths of sound waves, any electrons' heat and a film's interfaces are left out.", "known_error": "It usually reads low, and it failed its check on films. For about 55 bulk oxide glasses at room temperature, it gave a median 0.8 of the measured value, and 0.65 to 1.1 for eight in ten. About a quarter of those were measured as diffusivities, which we multiplied by our own heat capacities. For 19 oxide and nitride films the median was 0.8 too, but that range was 0.5 to 1.6, and it predicted the changes between one laboratory's films no better than assuming none. In–Zn and In–Ga–Zn oxides read 0.45 to 0.75, and no oxide of Hf or Zr could be checked. Other temperatures are nearly unchecked, and the cold values can be much lower still, as Si₃N₄'s was at 100 K.", "at_300_k_w_per_m_k": 0.86, "along_x_y_and_z_at_300_k_w_per_m_k": [0.821, 0.885, 0.873], "by_temperature_w_per_m_k": {"100 K": 0.43, "150 K": 0.597, "200 K": 0.714, "250 K": 0.797, "300 K": 0.86, "400 K": 0.945, "500 K": 0.999, "600 K": 1.03}}, "dielectric_response": {"method": "Perturbation theory in r²SCAN+rVV10 by our DFT code, on a shifted 2×2×2 mesh, with the ions' part from the harmonic modes at Γ. One soft mode can dominate that part in a cell.", "known_error": "These weren't themselves checked against measurements. In 356 oxide cells both constants were a median 2% above those of a method in VASP, whose static constant erred by about 25% against measured oxides. That one was 1.6 to 1.8 times too high for five of nine films with much La or Zr, and only 0.4 to 0.6 of the four highest measured constants, those of Nb₂O₅, SrTa₂O₆, LaLuO₃ and a bismuth borate.", "electronic_dielectric_constant": 2.26, "static_dielectric_constant": 5.41, "mean_born_charges_e": {"Li": 1.03, "Na": 1.09, "O": -1.61, "Si": 3.05}}, "run_times": ["r²SCAN+rVV10 relaxation, perturbation theory with a field and Allen–Feldman sums in our DFT code (102 atoms): 432 s on 16 vCPUs (AMD EPYC)."]}